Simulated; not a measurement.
{"series": "Ni(CO)4* → Ni(CO)3* + CO* on NiAl(110)", "what_changes": "the layer that covers the face", "about": "These values are gathered from the members' own records, and the series may have further members that aren't given here. A pair of members is compared in the methods that have both. The methods disagree on it if two put it in opposite orders, each by more than any stated margin, and it's otherwise too close to tell if one is within that margin. Signs are counted likewise. A percentage is null where the mean size is within the margin. Agreement between methods doesn't show that they're right.", "quantities": [{"quantity": "the top above the free molecule, in eV", "methods_and_checks": ["Plane-wave PAW DFT. rev-vdW-DF2 made the structures and vibrations, from starts that learned potentials proposed, and r²SCAN+rVV10, optB88-vdW and RPBE are single points on those structures. optB88-vdW is close kin to rev-vdW-DF2, so their agreement shows little. RPBE has no dispersion, so it binds large fragments too weakly, to the slab and to each other. A star marks what is adsorbed. Energies are electronic, with no zero-point energy unless they say so. PET-MAD ran with D3 dispersion. A covered cell keeps its whole layer, and no barrier to getting through that is counted. Against 15 barriers of small molecules on Ru, Rh, Ir and NiAl, derived from measurements (three are those of functionals that match molecular beams, one of them RPBE), the mean absolute error was 0.41 eV (46% of the mean size) in rev-vdW-DF2, 0.50 (55%) in r²SCAN+rVV10, 0.35 (39%) in optB88-vdW and 0.16 (18%) in RPBE. On average rev-vdW-DF2 put the 7 from the gas 0.56 eV (77%) too low, the 5 splittings on the surface 0.29 eV (31%) too low and the 3 recombinations 0.28 eV (22%) too high. In rev-vdW-DF2, 29 differences between them of over 0.2 eV (0.87 on average) were 58% off, and 86% had the right sign. So rev-vdW-DF2 missed our pass mark (0.2 eV and 25%, with differences under 50% off and 85% right in sign). RPBE met it. Trends between faces are barely tested. No measured case had a halogen, a precursor or a large ligand, or was on Mo or a silicide. That check is of clean faces. Among spectators only two values were checked, water's binding among O on Ru and CO's barrier to burning among O on Rh (with 0.44 of a layer, against the measured 0.5), and the mean absolute error was 0.18 eV (20% of the mean size) in rev-vdW-DF2, 0.33 (37%) in r²SCAN+rVV10, 0.18 (21%) in optB88-vdW and 0.27 (30%) in RPBE. These are too few for a pass."], "members": [{"member": "none", "note": "In DFT a rough band between a minimum of the reactants and one of the products showed no saddle above both, so the top is the highest minimum on it.", "rev-vdW-DF2": -1.73, "r²SCAN+rVV10": -2.12, "optB88-vdW": -1.66, "RPBE": -0.39}, {"member": "C2H5*, 2 in the cell, or 2.1 a nm²", "note": "In DFT a rough band between a minimum of the reactants and one of the products showed no saddle above both, so the top is the highest minimum on it. Its own record lists doubts.", "rev-vdW-DF2": -1.63, "r²SCAN+rVV10": -2.22, "optB88-vdW": -1.46, "RPBE": 0.08}, {"member": "CH3CH(CH2)CH3*, 2 in the cell, or 2.1 a nm² (CH3CH(CH2)CH3 is isobutyl, C4H9)", "note": "On the lowest proposed path DFT found no saddle, and its start relaxed straight to the products. Its own record lists doubts.", "rev-vdW-DF2": -1.61, "r²SCAN+rVV10": -2.23, "optB88-vdW": -1.48, "RPBE": 0.36}, {"member": "CH3*, 3 in the cell, or 3.2 a nm²", "note": "Its own record lists doubts.", "rev-vdW-DF2": -1.76, "r²SCAN+rVV10": -2.15, "optB88-vdW": -1.74, "RPBE": -0.18}, {"member": "C2H5*, 4 in the cell, or 4.3 a nm²", "note": "Its own record lists doubts. ", "rev-vdW-DF2": -0.98, "r²SCAN+rVV10": -1.86, "optB88-vdW": -0.72, "RPBE": 1.7}, {"member": "CO*, 4 in the cell, or 4.3 a nm²", "note": "Its own record lists doubts.", "rev-vdW-DF2": -1.4, "r²SCAN+rVV10": -1.84, "optB88-vdW": -1.38, "RPBE": 0.42}, {"member": "CH3*, 5 in the cell, or 5.3 a nm²", "note": "Its own record lists doubts.", "rev-vdW-DF2": -1.48, "r²SCAN+rVV10": -1.83, "optB88-vdW": -1.52, "RPBE": 0.5}, {"member": "CO*, 6 in the cell, or 6.4 a nm²", "note": "Its own record lists doubts.", "rev-vdW-DF2": 0.05, "r²SCAN+rVV10": -0.23, "optB88-vdW": -0.03, "RPBE": 2.09}, {"member": "H*, 10 in the cell, or 10.7 a nm²", "note": "Its own record lists doubts. ", "rev-vdW-DF2": -0.37, "r²SCAN+rVV10": -0.58, "optB88-vdW": -0.4, "RPBE": 1.13}, {"member": "Al*, 12 in the cell, or 12.8 a nm²", "note": "Its own record lists doubts.", "rev-vdW-DF2": -0.25, "r²SCAN+rVV10": -0.16, "optB88-vdW": -0.44, "RPBE": 1.67}, {"member": "Ni*, 21 in the cell, or 22.4 a nm²", "note": "Its own record lists doubts.", "r²SCAN+rVV10": -2.96, "optB88-vdW": -2.27, "RPBE": -0.81}]}]}